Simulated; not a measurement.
{"formula": "SrZrBi", "space_group": "P4/nmm", "property": "electric field gradients and quadrupole couplings", "method": {"name": "r²SCAN+rVV10", "program": "dft", "known_error": "In our tests on 74 crystals, none a known magnet or with a U, 83 quadrupole couplings lay typically 10% from the measured ones, but small ones can be far off, and in four salts with nearly degenerate d orbitals Fe's Mössbauer splittings were mostly 1.6 to 3 times too large."}, "notes": ["The gradients are for atoms at rest. Vzz is the tensor's principal value of largest size. A coupling is the size of eQVzz/h, for the isotope's tabulated quadrupole moment Q (Stone, IAEA, INDC(NDS)-0833, 2021, and for Bi arXiv:2503.19488). The gradients are calculated with harder PAW data than usual, which can change the gradients at elements other than Bi by about a tenth.", "Spin–orbit coupling is left out, which can move the gradients at and beside Bi. In our tests it moved some heavy elements' by next to nothing, and Bi's in Bi₂Se₃ by over half.", "The gradients are those of the magnetic state, whose order, uneven filling of the orbitals or slight distortion can give a site a gradient or an asymmetry that the structure's symmetry forbids. Where it makes a site's atoms differ, the largest is given. An NQR line leaves out the hyperfine field of that order, which would split it."], "caution": "Some of these results are doubtful; see the notes after them.", "structure": {"origin_choice": 2, "cell": {"a": 4.527, "c": 8.867}, "sites": [["Sr", "2c", 0.25, 0.25, 0.3425], ["Zr", "2a", 0.75, 0.25, 0], ["Bi", "2c", 0.25, 0.25, 0.7547]], "relaxed_in": "r²SCAN+rVV10", "starting_structure": "a calculated one from the Alexandria database"}, "values": {"sites": {"Sr": {"Vzz_1e21_V_per_m2": -2.34, "asymmetry": 0.0, "isotope": "87Sr", "quadrupole_coupling_size_MHz": 17.2, "highest_NQR_line_MHz": 2.87}, "Zr": {"Vzz_1e21_V_per_m2": 3.8, "asymmetry": 0.04, "isotope": "91Zr", "quadrupole_coupling_size_MHz": 16.2, "highest_NQR_line_MHz": 4.84}, "Bi": {"Vzz_1e21_V_per_m2": 11.6, "asymmetry": 0.0, "Vzz_axis": "along c", "isotope": "209Bi", "quadrupole_coupling_size_MHz": 119, "highest_NQR_line_MHz": 19.8}}}, "ground_state": {"method": "r²SCAN+rVV10", "program": "dft", "energy_above_hull_meV_per_atom": 86, "magnetic_order": "antiferromagnetic", "kind_of_order_is_decided_in_this_method": false}, "notes_on_the_results": {"notes": ["By Löwdin's projections, Bi's p orbital along the axis of Vzz holds 1.29 electrons, and the two across it 1.29 each on average. These counts move charge from anions to cations, so they compare only between sites with like neighbours, and to about 0.03 electron. In our tests an imbalance of under 0.2 electron followed the gradient poorly.", "At Sr and Zr, a coarser mesh of k-points may change the gradient by up to a quarter, or by 0.04 × 10²¹ V/m² where it is small.", "The remaining notes are on the crystal's structure and ground state.", "The magnetic order is undecided, since the lowest states are too close to rank with confidence. Only some starts reach its moments, and DFT often gives such a metal moments that the real one lacks, so this one's may not be real."]}, "run_times": {"this_property": ["r²SCAN+rVV10 single point with electric field gradients, 2 runs (12 atoms, spin-polarised, 800 eV cutoff): 2.3 min (270 k-points) and 4.0 min (500 k-points) on 16 vCPUs (AMD EPYC).", "r²SCAN+rVV10 single point (12 atoms, 256 k-points, spin-polarised): 2.5 min on 16 vCPUs (AMD EPYC).", "Together these used 2.3 vCPU-hours."]}}